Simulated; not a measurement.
{"formula": "C9H12N4O", "space_group": "P-1", "property": "Bader charges", "method": {"name": "r²SCAN+rVV10, with Bader's analysis of the density", "program": "our DFT code", "known_error": "In our tests on over 100 crystals, our DFT code's and VASP's mean charges of an element differed by 0.01 e in the median, and by about 0.3 e at most, in perchlorates, where our DFT code's match a calculation with all the electrons."}, "notes": ["Sites are numbered by element in the order of the structure's list, and are given only where an element's atoms differ by 0.05 e or more.", "A Bader charge is not an oxidation state: in a salt it's usually smaller, and in an alloy it also counts how the atoms share the space.", "Our own script averages the atoms' charges, and gives any maximum of the density on a bond between two like atoms of a non-metal or metalloid to those atoms.", "The remaining notes are on the crystal's structure and ground state.", "In a crystal of molecules, the gap in r²SCAN+rVV10 was typically 35 to 45% narrower than by G₀W₀ in our tests."], "structure": {"cell": {"a": 7.069, "b": 7.887, "c": 8.611, "alpha": 88.92, "beta": 75.75, "gamma": 72.89}, "sites": [["C", "2i", 0.0115, 0.2268, 0.2114], ["C", "2i", 0.0256, 0.7274, 0.9538], ["C", "2i", 0.0636, 0.0396, 0.6705], ["C", "2i", 0.1087, 0.6741, 0.3718], ["C", "2i", 0.134, 0.8431, 0.3187], ["C", "2i", 0.2506, 0.6281, 0.9399], ["C", "2i", 0.3262, 0.8666, 0.2713], ["C", "2i", 0.3441, 0.775, 0.6867], ["C", "2i", 0.3861, 0.7363, 0.851], ["H", "2i", 0.0204, 0.6507, 0.7159], ["H", "2i", 0.0192, 0.1489, 0.9722], ["H", "2i", 0.0749, 0.3497, -0.0119], ["H", "2i", 0.1636, 0.381, 0.5164], ["H", "2i", 0.1695, 0.1491, 0.2022], ["H", "2i", 0.2773, 0.5991, 0.0586], ["H", "2i", 0.2926, 0.4999, 0.8729], ["H", "2i", 0.3189, 0.1169, 0.668], ["H", "2i", 0.3559, 0.8617, 0.9186], ["H", "2i", 0.3771, 0.6503, 0.6171], ["H", "2i", 0.4379, 0.8514, 0.6176], ["H", "2i", 0.4524, 0.3364, 0.1658], ["O", "2i", 0.2396, 0.5369, 0.3929], ["N", "2i", 0.0951, 0.3078, 0.6014], ["N", "2i", 0.1267, 0.8707, 0.7054], ["N", "2i", 0.2033, 0.1293, 0.6104], ["N", "2i", 0.493, 0.8738, 0.23]], "relaxed_in": "r²SCAN+rVV10", "starting_structure": "a measured one from the Crystallography Open Database"}, "values": {"mean_charges_e": {"C": 0.48, "H": 0.11, "O": -1.27, "N": -1.1}, "charges_of_unlike_sites_e": {"C1": 0.35, "C2": 0.02, "C3": 1.08, "C4": 1.47, "C5": 0.12, "C6": 0.02, "C7": 0.9, "C8": 0.33, "C9": 0.02, "H1": 0.04, "H2": -0.01, "H3": 0.03, "H4": 0.54, "H5": 0.05, "H6": 0.01, "H7": 0.01, "H8": 0.51, "H9": 0.01, "H10": 0.07, "H11": 0.04, "H12": 0.04, "N1": -0.9, "N2": -1.3, "N3": -0.85, "N4": -1.34}, "mean_basin_volumes_Å3": {"C": 7.9, "H": 5.9, "O": 17.7, "N": 15.0}}, "ground_state": {"method": "r²SCAN+rVV10", "program": "our DFT code", "energy_above_hull_meV_per_atom": 203, "magnetic_order": "none"}, "notes_on_the_results": {"notes": ["The remaining notes are on the crystal's structure and ground state.", "Its volume ends 6% smaller than in the measured structure from which it began. The calculation leaves out thermal and zero-point expansion."]}, "run_times": {"this_property": ["Our DFT code, r²SCAN+rVV10 single point with Bader charges (52 atoms, 96 k-points): 24 s on 16 vCPUs (Intel Xeon)."]}}